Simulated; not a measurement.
{"formula": "AlOF", "space_group": "P4_12_12", "property": "relaxed structure and formation energy", "method": {"name": "r²SCAN", "program": "dft", "known_error": "On oxides and halides in our tests, it missed measured formation enthalpies by 0.07 eV per atom and volumes by 1% on average. Its competing phases and elements may have used any of our builds. Put on one zero, their energies agreed within 0.13 meV per atom in nine of ten, but about one magnetic run in fifty ended in another state."}, "notes": ["A learned potential took the relaxation's first steps, and DFT finished it. No distortion of lower symmetry was looked for, except any that an order of spins or orbitals brings, so the crystal may be unstable against one.", "The hull is built from a list of measured and predicted phases of these elements, in the same method. Most of those were relaxed by a learned potential and then loosely by DFT, which in a few left the potential's cell as it was.", "The formation energy is relative to fcc Al, O₂ molecules and F₂ molecules.", "The gap in r²SCAN is typically 20 to 30% too narrow, by our tests."], "structure": {"cell": {"a": 4.78, "c": 5.314}, "sites": [["Al", "4a", 0.0677, 0.0677, 0], ["O", "4a", 0.3295, 0.3295, 0], ["F", "4a", 0.6787, 0.6787, 0]], "relaxed_in": "r²SCAN", "before_relaxation": {"source": "a calculated one from the Open Quantum Materials Database", "space_group": "P4_12_12", "cell": {"a": 4.65, "c": 5.404}, "sites": [["Al", "4a", 0.0573, 0.0573, 0], ["O", "4a", 0.327, 0.327, 0], ["F", "4a", 0.69, 0.69, 0]]}}, "values": {"formation_energy_eV_per_atom": -3.497, "energy_above_hull_meV_per_atom": 61, "cohesive_energy_eV_per_atom": 5.93, "band_gap_eV": 5.99, "gap_is_direct": true, "least_direct_gap_eV": 5.99, "density_g_per_cm3": 3.39, "volume_Å3_per_atom": 10.12, "magnetic_order": "none", "dimensions_of_bonding": 3, "is_polar": false, "nearest_neighbours_Å": {"Al–O": 1.77, "Al–F": 1.85}, "neighbours": {"Al": "3 O (1 at 1.77 and 2 at 1.82 Å) and 3 F (2 at 1.85 and 1 at 2.63 Å) [AlO₃F₂ square pyramid]", "O": "3 Al (1 at 1.77 and 2 at 1.82 Å)", "F": "3 Al (2 at 1.85 and 1 at 2.63 Å, the nearest two 99° apart)"}, "shortest_distances_of_other_pairs_Å": {"Al–Al": 2.81}, "lowest_mixture_of_other_formulas": [{"formula": "Al2O3", "space_group": "R-3c", "share_of_atoms": 0.556, "formation_energy_eV_per_atom": -3.308, "structure_is_from": "the Materials Project"}, {"formula": "AlF3", "space_group": "R-3c", "share_of_atoms": 0.444, "formation_energy_eV_per_atom": -3.87, "structure_is_from": "the Materials Project"}], "energy_above_that_mixture_meV_per_atom": 61}, "notes_on_the_results": {"notes": ["Through its 3 O and 3 F, Al shares edges with 2 Al, and corners with 8 Al (Al–O/F–Al 129 to 131°).", "Another structure of this formula, one from the Materials Project in space group Pnma, lies 27 meV per atom below the crystal. That structure has a formation energy of −3.524 eV per atom and 10.3 Å³ per atom, and is listed with 36 atoms in its primitive cell. On its own mesh of k-points, that structure's gap is 6.3 eV in r²SCAN.", "No moments survive from a start with parallel spins.", "The band gap is direct, at Γ."]}, "run_times": {"relaxation_and_ground_state": ["The learned potential PET-MAD, first guess at the structure, which DFT may not use (12 atoms): 15 s on 4 vCPUs (AMD EPYC).", "r²SCAN single point, 2 runs (12 atoms): 18 s (320 k-points) and 30 s (5×5×5 k-mesh, spin-polarised) on 4 vCPUs (Intel Xeon).", "r²SCAN relaxation (12 atoms, 5×5×5 k-mesh, 6 steps): 19 s on 4 vCPUs (Intel Xeon).", "r²SCAN single point with band energies, 2 runs (12 atoms, 5×5×5 k-mesh): 14 s (bands at 3 k-points) and 22 s (bands at 58 k-points) on 4 vCPUs (Intel Xeon).", "Together these used 7.9 vCPU-minutes."]}}